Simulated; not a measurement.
{"formula": "Ba3SnGe2O8", "space_group": "P-3m1", "property": "electric field gradients and quadrupole couplings", "method": {"name": "r²SCAN", "program": "dft", "known_error": "In our tests on 74 crystals, 83 quadrupole couplings of various elements lay typically 10% from the measured ones, and within 25% four times in five, though small ones can be far off."}, "notes": ["The gradients are for atoms at rest. Vzz is the tensor's principal value of largest size. A coupling is the size of eQVzz/h, for the isotope's tabulated quadrupole moment Q (Stone, IAEA, INDC(NDS)-0833, 2021). A site's number counts its element's sites in the structure's order.", "Spin–orbit coupling is left out, which can move the gradients at and beside Sn. In our tests it moved some heavy elements' by next to nothing, and Bi's in Bi₂Se₃ by over half.", "The remaining notes are on the crystal's structure and ground state.", "The gap in r²SCAN is typically 20 to 30% too narrow, by our tests.", "With spin–orbit coupling a gap in r²SCAN is usually too narrow, so it needn't be nearer the real one than the gap without."], "values": {"sites": {"Ba1": {"Vzz_1e21_V_per_m2": -14.1, "asymmetry": 0.0, "isotope": "137Ba", "quadrupole_coupling_size_MHz": 80.6, "highest_NQR_line_MHz": 40.3}, "Ba2": {"Vzz_1e21_V_per_m2": -5.77, "asymmetry": 0.0, "isotope": "137Ba", "quadrupole_coupling_size_MHz": 32.9, "highest_NQR_line_MHz": 16.5}, "Sn": {"Vzz_1e21_V_per_m2": -0.81, "asymmetry": 0.0}, "Ge": {"Vzz_1e21_V_per_m2": -5.62, "asymmetry": 0.0, "isotope": "73Ge", "quadrupole_coupling_size_MHz": 26.7, "highest_NQR_line_MHz": 4.44}, "O1": {"Vzz_1e21_V_per_m2": 8.17, "asymmetry": 0.0, "Vzz_axis": "along c (towards a neighbouring Ge)", "isotope": "17O", "quadrupole_coupling_size_MHz": 5.06, "highest_NQR_line_MHz": 1.52}, "O2": {"Vzz_1e21_V_per_m2": 8.23, "asymmetry": 0.0, "Vzz_axis": "towards a neighbouring Ge", "isotope": "17O", "quadrupole_coupling_size_MHz": 5.09, "highest_NQR_line_MHz": 1.53}}}, "structure": {"cell": {"a": 5.957, "c": 7.64}, "sites": [["Ba", "1a", 0, 0, 0], ["Ba", "2d", "1/3", "2/3", 0.3379], ["Sn", "1b", 0, 0, 0.5], ["Ge", "2d", "1/3", "2/3", 0.7967], ["O", "2d", "1/3", "2/3", 0.0225], ["O", "6i", 0.1753, 0.8247, 0.7051]], "relaxed_in": "r²SCAN", "starting_structure": "a calculated one from the Alexandria database"}, "ground_state": {"method": "r²SCAN", "program": "dft", "energy_above_hull_meV_per_atom": 122, "magnetic_order": "none"}, "notes_on_the_results": {"notes": ["By Löwdin's projections, O1's p orbital along the axis of Vzz holds 1.52 electrons, and the two across it 1.75 each on average; O2's p orbital along the axis of Vzz holds 1.53 electrons, and the two across it 1.75 each on average. These counts move charge from anions to cations, so they compare only between sites with like neighbours, and to about 0.03 electron. In our tests such counts followed large changes of a gradient, but not always those of about 10%."]}, "run_times": {"this_property": ["r²SCAN single point with electric field gradients (14 atoms, 240 k-points): 12 s on 4 vCPUs (AMD EPYC).", "r²SCAN single point (14 atoms, 240 k-points): 13 s on 4 vCPUs (AMD EPYC).", "Together these used 1.7 vCPU-minutes."]}}